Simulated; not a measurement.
{"film": "amorphous InGaZnO₄ of low density (4.75 g/cm³)", "defect": "one added F", "series": "Added F atoms in amorphous InGaZnO₄ of low density (4.75 g/cm³), from site to site", "method": "Plane-wave PAW DFT in our DFT code, at the one k-point (¼, ¼, ¼) and at the film's own fixed lattice. r²SCAN found the structures, with the middle of a smooth cutoff at 330 eV in the searches and then at 540 eV. HSE06, DD-PBE0 and HISS are single points at those structures, at 510 eV. DD-PBE0 has 1/ε∞ = 0.337 of exact exchange, by the film's calculated ε∞, and HISS is a double range-separated hybrid. An even number of electrons was relaxed without spin, and then tested for a lower magnetic state in r²SCAN, but not in the hybrids. \"HSE06, relaxed\" is no single point, but has each structure converged again in HSE06. At each charge DFT relaxed starting structures about the site. Where a first round of those gave a form of the wanted sort, with an even number of electrons, a learned potential proposed more. The lowest form of that sort was taken, which needn't be the lowest in the cell. Where hops were searched, it then settled, step by step, into any lower minimum that it reaches with its charge kept, either over less than 0.2 eV or, if that minimum is no hop away, by a way no higher than its lowest hop. The film wasn't annealed about it. Only the ion F⁻ was searched, between the film's atoms or in the place of an O that it pushes out. The first starts lay within about 3.5 Å of the chosen O, and were followed wherever they relaxed to. A formation energy has the Fermi level at the same method's conduction edge, counts F from ½F₂ at rest, and has Kumagai and Oba's correction for a charge's images. The edges are from a 2×2×2 mesh through Γ. Electrons that spread over more than a quarter of the atoms are the band's, and give no value. Atoms' charges and spins, lengths and harmonic wavenumbers are r²SCAN's, the last with all but the defect's own atoms held. A free energy adds the ideal gases, those atoms' modes and an O₂'s spin states, less the chosen O's three modes for each O of the film that those atoms include or replace, and no other change in the film's vibrations or edges. To see whether the glass itself had relaxed, each of r²SCAN's forms was undone and relaxed, which can miss a gain. A form one hop away wasn't, and may include one. It's the end of a hop that was recorded, and others may end lower. In, Ga and Zn count as bonded to O, F or N within 2.65, 2.35 and 2.5 Å, and to Cl within 0.35 more. Two anions are bonded within 2.1 Å, or 2.3 with Cl. A metal's count of O leaves out an added O₂. Its bond to O is broken or made if it passes that length by 0.15 Å on both sides. Coordinates are in Å from the middle of the defect's anions, or from the O that has most of a lone hole, as are a form's distances to the chosen site and to other forms. The film's change leaves out any atom that is added or taken out, with its bonds.", "film's_making": "The film is modelled by 8 cubic, periodic and stoichiometric cells of 168 atoms, with no surface and no hydrogen of their own. A learned potential cooled each from a melt, at 10 K/ps from 1,900 to 700 K, in a swollen box that it then released, which left it less dense, with wider voids. r²SCAN relaxed the cells to zero pressure, though a cube keeps a shear stress of about 1 GPa, and aged them: it put a vacancy (neutral, and +2) or a proton at each O, or a hydride beside each metal atom, relaxed, undid that and relaxed again, and kept any form that was over 0.04 eV lower with no O–O or metal–metal bond. A wider search can still find lower ones. A sputtered or ALD film isn't made so, and its structure may differ.", "known_errors": "At 30 sites of ten such defects in three compositions, r²SCAN's search was repeated with up to twice the starts and other random shakes. Of their 55 forms, 51 kept their energy within 0.05 eV. The other four differed by 0.3 to 0.5 eV (20 to 35% of r²SCAN's mean gap), two each way, so a search can miss a lower form. In cells four times as large, relaxed again in r²SCAN at the lower cutoff and with no new search, 55 formation energies moved by 0.13 eV, and 39 levels by 0.12 (root mean squares; both about 9% of that gap). Those of charged added O, of two holes and of two trapped electrons moved by up to 0.5. At the same structures, 16 r²SCAN levels differed in VASP by 0.04 eV, and 47 formation energies by 0.08 (root mean squares; 3 and 6% of that gap).", "lab_check": "No energy or level of this defect in an amorphous film was compared with a measurement, so those and their trends with composition are unchecked. In crystals, the enthalpies of making ZnF₂ and GaF₃ from their metals' oxides and F₂, with O₂ given off, were compared with measured ones, at 298 K and with r²SCAN's harmonic modes. HSE06's were 2.5% off (0.05 eV for each F; a root mean square), within our bar of 0.2 eV, r²SCAN's and DD-PBE0's 3%, and HISS's 6%. HSE06's gap of amorphous InGaZnO₄ is 21% under measured ones, and DD-PBE0's and HISS's are 8 to 9% over.", "cell": {"atoms": "In24 Ga24 Zn24 O96", "side_Å": 13.84, "film's_density_g/cm³": 4.75}, "site": "cell 6, site 84, an O that was chosen at random, apart from its cell's others", "cell's_gap_eV": {"r²SCAN": 1.45, "HSE06": 2.57, "DD-PBE0": 4.1, "HISS": 3.4, "HSE06, relaxed": 2.64}, "calculated_static_permittivity_in_the_correction": 8.0, "charges": [{"charge": "−1", "starting_structures": "45", "it_is": "a fluoride ion", "its_anions": [{"atom": "F", "its_metals_(and_how_many_O_each_has)": "Zn at 1.96 Å (3 O), Zn at 2.15 Å (4 O), Zn at 2.27 Å (4 O)", "Bader_charge_e": -0.79}], "from_the_chosen_site_Å": 4.2, "film's_change": {"furthest_move": "Zn by 0.36 Å"}, "atoms_within_3.5_Å_xyz": "F 0.00 0.00 0.00; Zn -0.53 -1.07 1.56; Zn -0.76 1.99 0.29; Zn 1.96 0.40 1.07; O 0.73 1.93 1.67; Zn 0.99 1.68 -2.01; O 2.48 1.33 -0.56; O 1.38 -1.07 2.28; O -0.23 0.45 -2.90; O -1.83 0.10 2.36; O -2.28 1.97 -0.81; O -1.09 -2.86 1.10; O 0.52 3.17 -0.83", "its_own_atoms'_wavenumbers_cm⁻¹": [360, 265, 188], "formation_energy_eV": {"r²SCAN": -3.53, "HSE06": -3.53, "DD-PBE0": -4.26, "HISS": -4.09, "HSE06, relaxed": -3.55}, "of_which_the_images'_correction_in_r²SCAN_eV": 0.16, "to_add_for_a_free_energy_eV": {"against": "1 bar of F₂", "100 °C": 0.32, "250 °C": 0.44}}], "note_on_the_runs": "A run of rough relaxations has up to four, with the time of all and the steps of the longest.", "run_times": ["rough r²SCAN relaxations of a search, in our DFT code, 13 runs (168 to 169 atoms): 118 to 1,314 s each on 4 vCPUs (AMD EPYC, Intel Xeon).", "relaxations with a learned potential, and not DFT (169 atoms): 7 s on one shared H100.", "r²SCAN relaxation and single point, in our DFT code, 2 runs (168 to 169 atoms): 246 to 476 s each on 8 vCPUs (Intel Xeon).", "single points in HSE06, DD-PBE0, HISS, with the search for lower states, in our DFT code (169 atoms): 47 s on one H100.", "HSE06 relaxation and single point, in our DFT code, 2 runs (168 to 169 atoms): 25 to 26 s each on one H100.", "r²SCAN force constants by finite differences, in our DFT code, 2 runs (168 to 169 atoms): 344 to 377 s each on 8 vCPUs (AMD EPYC).", "the molecule F₂ in each method, with its modes, in our DFT code (2 atoms): 210 s on 8 vCPUs (Intel Xeon).", "rough r²SCAN relaxations of a search, in our DFT code (168 atoms): 63 s on 8 vCPUs (AMD EPYC).", "single points in HSE06, DD-PBE0, HISS, with the search for lower states, in our DFT code (168 atoms): 61 s on one H200.", "single points in r²SCAN, HSE06, DD-PBE0, HISS, with the search for lower states, in our DFT code (168 atoms): 139 s on one H200.", "single points in HSE06, with the search for lower states, in our DFT code (168 atoms): 41 s on one H200."]}